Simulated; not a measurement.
{"formula": "MgPtAu2O4", "space_group": "P2/m", "property": "electronic permittivity and Born charges", "method": {"name": "HSE06 perturbation theory, with the ions held, on the structure from r²SCAN", "program": "dft", "known_error": "In our tests of HSE06 on 19 crystals without moments, the electronic permittivity was typically 2% from the measured one, and at worst 35% too low."}, "notes": ["The indices and the reflectance, at normal incidence, hold well below the gap and above the vibrations, and the polarisability is by Clausius and Mossotti's relation. A single permittivity is a mean over directions, and the single index and the reflectance follow from the mean electronic permittivity. The principal indices are listed lowest first, and the birefringence is their spread.", "Tensors have x along a and y in the plane of a and b, and a Born tensor is that of the atom at its site's listed position, with a row for each direction of the field. An element's sites are numbered in the structure's order.", "The structure's stability wasn't tested in HSE06.", "The values leave out spin–orbit coupling."], "caution": "Some of these results are doubtful; see the notes after them.", "structure": {"cell": {"a": 5.358, "b": 3.121, "c": 6.373, "beta": 106.46}, "sites": [["Mg", "1a", 0, 0, 0], ["Pt", "1e", 0.5, 0.5, 0], ["Au", "1f", 0, 0.5, 0.5], ["Au", "1g", 0.5, 0, 0.5], ["O", "2m", 0.3981, 0, 0.1625], ["O", "2n", 0.115, 0.5, 0.8354]], "relaxed_in": "r²SCAN", "starting_structure": "a calculated one, made by putting other elements into a structure from the Materials Project or the Crystallography Open Database and relaxing it with the learned potential PET-OMat"}, "values": {"electronic_permittivity": 8.05, "refractive_index": 2.84, "principal_refractive_indices": [2.597, 2.885, 3.012], "birefringence": 0.415, "reflectance_below_the_gap": 0.229, "electronic_polarisability_Å3_per_formula_unit": 17.1, "electronic_permittivity_tensor": [[8.28, 0, 0.26], [0, 9.07, 0], [0.26, 0, 6.79]], "born_charges_e": [{"site": "Mg", "mean": 2.15, "tensor": [[2.81, 0, -0.51], [0, 2.04, 0], [-0.29, 0, 1.59]]}, {"site": "Pt", "mean": 3.08, "tensor": [[2.83, 0, 0.63], [0, 4.93, 0], [0.69, 0, 1.5]]}, {"site": "Au1", "mean": 0.76, "tensor": [[-0.13, 0, 0.48], [0, 0.32, 0], [0.03, 0, 2.1]]}, {"site": "Au2", "mean": 1.19, "tensor": [[1.05, 0, -0.23], [0, 0.56, 0], [-0.23, 0, 1.96]]}, {"site": "O1", "mean": -1.78, "tensor": [[-1.1, 0, 0.25], [0, -2.8, 0], [0.59, 0, -1.45]]}, {"site": "O2", "mean": -1.81, "tensor": [[-2.18, 0, -0.44], [0, -1.13, 0], [-0.7, 0, -2.12]]}]}, "ground_state": {"method": "r²SCAN", "program": "dft", "energy_above_hull_meV_per_atom": 0, "magnetic_order": "none"}, "notes_on_the_results": {"notes": ["Where the gap without exact exchange is narrow or closed, as it is here, HSE06's electronic permittivity can be far off.", "The remaining notes are on the crystal's structure and ground state.", "In r²SCAN, a gap as narrow as this crystal's is often half the real one, or less."]}, "run_times": {"this_property": ["HSE06 single point (8 atoms, 72 k-points): 21 s on 16 vCPUs (Intel Xeon).", "HSE06 DFPT permittivity and Born charges with their ground state (8 atoms, 72 k-points, further k-points of its own for the field's response): 5.4 min on 16 vCPUs (Intel Xeon).", "Together these used 92 vCPU-minutes."]}}